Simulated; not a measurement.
{"material": "a (100) superlattice of anatase TiO₂ and SiO₂, with 1 and 1 planes of cations in turn, stress-free", "wanted": "its permittivity, soft modes and gap, as a capacitor's dielectric", "series": ["a (100) superlattice of anatase TiO₂ and another oxide, with 1 and 1 planes of cations in turn, stress-free: that oxide changes", "a (hkl) superlattice of anatase TiO₂ and SiO₂, with 1 and 1 planes of cations in turn, stress-free: the layers' plane changes", "a (100) superlattice of anatase TiO₂ and SiO₂, stress-free: the number of planes of each changes"], "method": "Plane-wave PAW DFT in VASP 6.6.1 (a patched build, r10), at 0 K and without spin, in a neutral periodic cell, Ti₄Si₄O₁₆. It has a cutoff of 600 eV, mostly the GW potentials, a correction for Pulay stress, and 8 k-points, moved a quarter of a step off Γ. The learned potential PET-MAD searched for distortions from 34 shaken starts, and PBEsol relaxed its lowest minimum. Each functional relaxed the atoms and the lattice itself, and went on downhill wherever a vibration at Γ was unstable, alone or with a strain, whose stiffness was taken from the learned potential. So only distortions with this cell's period were tried. Force constants are by central differences: along all 69 directions in PBEsol, and along the soft and polar ones (10 in r²SCAN+rVV10 and 10 in the LDA) in the others, with PBEsol's between the rest. Optical permittivities and Born charges are by perturbation theory, which VASP doesn't have for meta-GGAs. So each permittivity that is labelled r²SCAN+rVV10 has that functional's structure and forces, but PBEsol's optical part and Born charges on that structure. For fields of 1 MV/cm, the atoms are relaxed at fixed strain under the field's forces on their zero-field Born charges, with the symmetry that the field leaves. Gaps are on a finer mesh through Γ. A hybrid's is for the r²SCAN+rVV10 structure, as PBEsol's gap there plus the hybrid's change from it on a coarse mesh. The dielectric-dependent hybrid is PBE0 with its share of exact exchange set to 1 over PBEsol's mean optical permittivity there.", "definitions": "Permittivities are relative and at fixed strain, for one domain with classical ions at 0 K, and have no part from moving walls, hopping defects or carriers. a, b and c are the conventional axes of the ideal anatase structure, as this cell deforms them. Where it shears them, values along a, b and c are along the three perpendicular directions that lie nearest to them. A mean is a third of the trace. A numerical range is for every force constant being 0.1 eV/Å² stiffer or softer, and a permittivity is given as over a value where a direction that carries a dipole is too flat to resolve. The permittivity between two fields is the change in electric displacement over the change in field, each applied to the relaxed cell. An axis's soft mode is the lowest transverse vibration that gives at least a tenth of the ions' permittivity along it, or else the one that gives most. Where several give about a tenth, a slight change in the forces can change which that is. A negative frequency is an imaginary one. A polar distortion is one that allows a polarisation which the ions on their ideal sites wouldn't, and may be only a dopant's off-centring. Shifts are from the nearest ideal sites, less the anions' mean shift. Their polarisation has no part from the electrons, and includes that of the atoms that move around a dopant or vacancy, which isn't ferroelectricity. Space groups hold within 0.012 Å, and coordinations are Hoppe's effective ones. A cell's framework is the bonds of the cations on Ti's sites, up to 1.3 times each one's mean length. The cell counts as its phase while it keeps most of the ideal framework's bonds, gains few others, and keeps roughly its shape, so it may be tilted, distorted, or rebuilt around a dopant.", "known_errors": ["Against measurements, where the first method is judged by marks that were set beforehand. In these checks alone, a cell with any polar distortion counts as having a 1/ε of 0, since none of the measured crystals is ferroelectric.", "1/ε of rutile, anatase, SnO₂ and GeO₂ at room temperature, in r²SCAN+rVV10, PBEsol and the LDA: 7 values are off by a mean 27%, 31% and 21%, or with signs −23%, −31% and −19% (mark 20%). That misses.", "1/ε of rutile, titanates and BaZrO₃ under 50 K, in r²SCAN+rVV10, PBEsol and the LDA: 6 values are off by a mean 32%, 49% and 31%, or with signs −27%, −49% and −2.7% (mark 20%). That misses.", "1/ε between undoped oxides or their axes, in r²SCAN+rVV10, PBEsol and the LDA: 20 changes are off by 23%, 24% and 26% of their mean size (mark 50%); the sign is right in 20, 20 and 20 of 20 (mark 80%). That passes. Scored again afterwards, with each polar cell's own permittivity: 20 changes are off by 24%, 26% and 26% of their mean size; the sign is right in 20, 19 and 20 of 20.", "SrTiO₃'s permittivity between ±1 MV/cm at room temperature, from a fit that is probably extrapolated, and which of two directions in rutile a field lowers more, in r²SCAN+rVV10, PBEsol and the LDA: 1 value is off by 39%, 54% and 17%, or with signs 39%, 54% and 17% (mark 30%); the sign is right in 1, 1 and 1 of 1 (mark 100%). That misses.", "Undoped oxides' soft modes at room temperature, in r²SCAN+rVV10, PBEsol and the LDA: 11 values are off by a mean 17%, 27% and 15%, or with signs −14%, −27% and −9% (mark 15%). That misses.", "Undoped oxides' lattice constants at room temperature, in r²SCAN+rVV10, PBEsol and the LDA: 12 values are off by a mean 0.2%, 0.3% and 1.2%, or with signs −0.2%, −0.3% and −1.2% (mark 0.5%). That passes.", "Undoped oxides' optical permittivity, which for the first method is PBEsol's on its structure, in r²SCAN+rVV10, PBEsol and the LDA: 7 values are off by a mean 15%, 16% and 15%, or with signs 15%, 16% and 15% (mark 10%). That misses.", "Undoped oxides' gaps, mostly optical ones, in HSE06, the dielectric-dependent hybrid, r²SCAN+rVV10, PBEsol and the LDA: 18 values are off by a mean 8%, 6%, 29%, 42% and 40%, or with signs −2.6%, 3.0%, −29%, −42% and −40% (mark 10%); 11 changes are off by 38%, 20%, 38%, 48% and 43% of their mean size (mark 50%); the sign is right in 10, 11, 10, 9 and 10 of 11 (mark 80%). That passes.", "No superlattice has a check against measurements.", "A ferroelectric cell's permittivity is that of one frozen domain. So a dopant or strain that makes it more polar can lower it here, and yet raise it at room temperature, by bringing the Curie point nearer. No such permittivity has a check against measurements.", "A finer k-mesh moved a soft mode's force constant by up to 0.1 eV/Å² in rutile, anatase and SrTiO₃, which is about 3% of a permittivity of 100, and 30% of one of 1,000. Equivalent axes can differ by as much. Four cases were repeated whole on finer meshes, which moved their gaps by under 1%.", "In the first 63 repeats in Quantum ESPRESSO, with other potentials, PBEsol's 1/ε differed by a median 3%. Soft crystals differed more: KTaO₃'s permittivity was about 330 here and 2,500 there, and BaO's 109 and 75.", "The learned potential slightly favours polar forms. Of the first 135 cells that were searched again from another seed, two ended lower, by 1 and 4 meV per formula unit. "], "static_permittivity_normal_to_the_layers": {"r²SCAN+rVV10": 15.3, "PBEsol": 15.3, "LDA": 14.3}, "static_permittivity_along_a_b_c": {"r²SCAN+rVV10": [15.4, 16.6, 10.7], "PBEsol": [15.4, 17.2, 10.9], "LDA": [14.4, 15.9, 10.7]}, "mean_static_permittivity": {"r²SCAN+rVV10": 14.2, "PBEsol": 14.5, "LDA": 13.7}, "principal_static_permittivities": {"r²SCAN+rVV10": [10.3, 15.8, 16.6], "PBEsol": [10.5, 15.8, 17.2], "LDA": [10.2, 14.8, 15.9]}, "optical_permittivity_along_a_b_c": {"PBEsol on the r²SCAN+rVV10 structure": [4.91, 5.09, 4.74], "PBEsol": [4.91, 5.06, 4.74], "LDA": [4.92, 5.05, 4.73]}, "normal to the layers": {"static_permittivity's_numerical_range": {"r²SCAN+rVV10": [15.2, 15.3], "PBEsol": [15.2, 15.3], "LDA": [14.3, 14.4]}, "permittivity_between_fields_of_±1_MV_per_cm": {"r²SCAN+rVV10": 15.3, "PBEsol": 15.3, "LDA": 14.3}, "polarisation_gained_in_each_field_uC_per_cm2": {"r²SCAN+rVV10": [1.26, 1.26], "PBEsol": [1.26, 1.26], "LDA": [1.18, 1.18]}, "energy_stored_in_each_field_J_per_cm3": {"r²SCAN+rVV10": [0.63, 0.63], "PBEsol": [0.63, 0.63], "LDA": [0.59, 0.59]}}, "soft_mode_along_a_b_c_per_cm": {"r²SCAN+rVV10": [426, 423, 502], "PBEsol": [415, 407, 494], "LDA": [432, 416, 511]}, "its_share_of_the_ions'_permittivity": {"r²SCAN+rVV10": [0.55, 0.23, 0.73], "PBEsol": [0.48, 0.22, 0.75], "LDA": [0.42, 0.21, 0.76]}, "the_cell's_lowest_and_highest_optical_vibration_per_cm": {"PBEsol": [127, 881]}, "gap_eV": {"r²SCAN+rVV10": 2.59, "PBEsol": 2.22, "LDA": 2.19, "HSE06": 3.84, "dielectric-dependent hybrid": 4.15}, "dielectric-dependent_hybrid's_share_of_exact_exchange": 0.204, "space_group": {"r²SCAN+rVV10": "P2_1/m", "PBEsol": "P2_1/m", "LDA": "P2_1/m"}, "a_b_c_A": {"r²SCAN+rVV10": [3.592, 3.519, 9.322], "PBEsol": [3.597, 3.535, 9.344], "LDA": [3.567, 3.507, 9.28]}, "angles_deg": {"r²SCAN+rVV10": [90.0, 94.4, 90.0], "PBEsol": [90.0, 94.2, 90.0], "LDA": [90.0, 94.3, 90.0]}, "volume_per_formula_unit_A3": {"r²SCAN+rVV10": 29.36, "PBEsol": 29.62, "LDA": 28.94}, "mean_polar_shift_of_Ti_along_a_b_c_A": {"r²SCAN+rVV10": [0.0, 0.0, 0.0], "PBEsol": [0.0, 0.0, 0.0], "LDA": [0.0, 0.0, 0.0]}, "what_explains_them_in_r²SCAN+rVV10": {"by_element": {"Si": {"mean_bond_A": 1.779, "shortest_bond_A": 1.719, "coordination": 5.9, "largest_shift_A": 0.15, "mean_PBEsol_born_charge_along_a_b_c_e": [3.91, 3.86, 4.46]}, "Ti": {"mean_bond_A": 1.925, "shortest_bond_A": 1.881, "coordination": 5.7, "largest_shift_A": 0.28, "mean_PBEsol_born_charge_along_a_b_c_e": [5.36, 5.86, 3.93]}, "O": {"largest_shift_A": 0.52, "mean_PBEsol_born_charge_along_a_b_c_e": [-2.32, -2.43, -2.1]}}, "framework's_bonds": {"ideal": 48, "lost": 0, "new": 0}, "valence_edge": {"over_the_mean_potential_at_the_oxygen_cores_eV": 122.8, "elements'_shares": {"O": 0.94, "Ti": 0.06}}, "conduction_edge": {"over_the_mean_potential_at_the_oxygen_cores_eV": 125.4, "elements'_shares": {"Ti": 0.98}}}, "changes": {"from": "anatase TiO₂, stress-free", "1000 over the mean static permittivity": {"r²SCAN+rVV10": 49.3, "PBEsol": 49.7, "LDA": 50.7, "methods_agree_on_the_sign": "yes"}, "the gap, in eV": {"r²SCAN+rVV10": 0.04, "PBEsol": 0.08, "LDA": 0.08, "HSE06": 0.15, "dielectric-dependent hybrid": 0.65, "methods_agree_on_the_sign": "yes"}}, "r²SCAN+rVV10_structure": {"cell_A": [[3.589, 3.519, -0.141], [3.589, -3.519, -0.141], [0.356, 0.0, -9.315]], "fractional_positions": {"Si": "0.9889 0.4889 0.4867; 0.4889 0.9889 0.4867; 0.2611 0.2611 0.2633; 0.7611 0.7611 0.2633", "Ti": "0.0349 0.0349 0.0120; 0.2151 0.7151 0.7380; 0.7151 0.2151 0.7380; 0.5349 0.5349 0.0120", "O": "0.0077 0.5077 0.2982; 0.9691 0.4691 0.6717; 0.9282 0.9282 0.8074; 0.5077 0.0077 0.2982; 0.2809 0.2809 0.0783; 0.2423 0.2423 0.4518; 0.4691 0.9691 0.6717; 0.0149 0.0149 0.2273; 0.2351 0.7351 0.5227; 0.3218 0.8218 0.9426; 0.4282 0.4282 0.8074; 0.7351 0.2351 0.5227; 0.7809 0.7809 0.0783; 0.7423 0.7423 0.4518; 0.8218 0.3218 0.9426; 0.5149 0.5149 0.2273"}}, "run_times": ["a search with the learned potential PET-MAD (24 atoms): 64 s on 16 vCPUs (Intel Xeon).", "PBEsol relaxation in VASP, 2 runs (24 atoms): 87 to 130 s each on 16 vCPUs (AMD EPYC).", "PBEsol forces on displaced atoms in VASP, 2 runs (24 atoms): 500 to 570 s each on 16 vCPUs (AMD EPYC).", "r²SCAN+rVV10 relaxation in VASP (24 atoms): 500 s on 16 vCPUs (AMD EPYC).", "PBEsol permittivity and Born charges by perturbation theory in VASP, 2 runs (24 atoms): 417 to 533 s each on 16 vCPUs (AMD EPYC, Intel Xeon).", "r²SCAN+rVV10 forces on displaced atoms in VASP, 2 runs (24 atoms): 485 to 511 s each on 16 vCPUs (AMD EPYC).", "r²SCAN+rVV10 relaxation under constant forces in VASP (24 atoms): 350 s on 16 vCPUs (AMD EPYC).", "r²SCAN+rVV10 levels on a fine mesh in VASP (24 atoms): 251 s on 16 vCPUs (Intel Xeon).", "PBEsol relaxation under constant forces in VASP (24 atoms): 72 s on 16 vCPUs (AMD EPYC).", "PBEsol levels on a fine mesh in VASP, 2 runs (24 atoms): 176 to 230 s each on 16 vCPUs (AMD EPYC).", "LDA relaxation in VASP (24 atoms): 101 s on 16 vCPUs (AMD EPYC).", "LDA forces on displaced atoms in VASP (24 atoms): 305 s on 16 vCPUs (AMD EPYC).", "LDA permittivity and Born charges by perturbation theory in VASP (24 atoms): 285 s on 16 vCPUs (AMD EPYC).", "LDA relaxation under constant forces in VASP (24 atoms): 82 s on 16 vCPUs (Intel Xeon).", "LDA levels on a fine mesh in VASP (24 atoms): 168 s on 16 vCPUs (AMD EPYC).", "HSE06 single point in VASP (24 atoms): 3,979 s on 32 vCPUs (Intel Xeon).", "dielectric-dependent hybrid single point in VASP (24 atoms): 317 s on 32 vCPUs (AMD EPYC)."]}